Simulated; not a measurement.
{"formula": "Y8IrGa2", "space_group": "C2/m", "property": "orbital make-up of the electronic states", "method": {"name": "r²SCAN, with Löwdin's projections of the states", "program": "our DFT code", "known_error": "In our tests on 61 crystals, our DFT code and VASP agreed within 0.05 eV on a centre and 1 point on a share nine times in ten, but another choice of orbitals often changes a share by 10 to 60% of itself, and typically moves a centre by 0.1 eV, or by 0.3 for an early metal's d and 0.7 for a metal's p."}, "notes": ["Our DFT code projects the states on free atoms' orbitals, made orthogonal by Löwdin's method, and our own script averages over energy, so counts and shares are approximate.", "A shell's centre is the mean energy of the middle 80% of its filled states, over all its element's atoms, and its marks are the means around their 10% and 90% points. Its count includes its share of the bonds, so a formally empty shell has one too.", "Energies are from the Fermi level, and states are counted down to −12 eV, or −17 for Y 4d, Ga 4s and Ga 4p. A shell may have gaps between its marks, so its centre is a mean and needn't be a level. Weight in a distant band can pull a mark far out, and the centre too.", "Densities of states are of both spins, and are converged to about 5%, except beside narrow peaks and in dips. Those at the Fermi level are averaged over about 0.1 eV, so beside a steep edge they take in its tail.", "The rest of the states lies in shells that aren't named, such as most elements' outer s, or in no orbital, as between the atoms. Most metals' empty p shells aren't projected on, so their neighbours' counts and shares take in part of that weight.", "The d shell of Y is wide enough to take in part of the neighbours' states, so its weight in the filled states and at the Fermi level can be too high.", "These states are calculated without spin–orbit coupling, which would split Ir 5d."], "values": {"filled_shells": {"Y 4d": {"electrons_per_atom": 2.0, "centre_eV": -1.45, "lower_mark_eV": -3.8, "upper_mark_eV": -0.2}, "Ir 5d": {"electrons_per_atom": 8.1, "centre_eV": -2.84, "lower_mark_eV": -3.2, "upper_mark_eV": -2.1}, "Ga 4s": {"electrons_per_atom": 1.2, "centre_eV": -6.27, "lower_mark_eV": -6.8, "upper_mark_eV": -4.6}, "Ga 4p": {"electrons_per_atom": 2.6, "centre_eV": -1.68, "lower_mark_eV": -3.0, "upper_mark_eV": -0.5}}, "states_at_the_fermi_level_per_eV_per_atom": 0.64, "mean_states_per_eV_per_atom_in_ranges_from_the_fermi_level": {"−1.5 to 0 eV": 0.84, "−0.3 to 0 eV": 0.89, "0 to 0.3 eV": 0.77, "0 to 1.5 eV": 1.0}, "shares_at_the_fermi_level_percent": {"Y 4d": 79, "Ga 4p": 8, "Ir 5d": 3, "the rest": 10}, "states_at_the_fermi_level_per_eV_per_atom_of_its_element": {"Y 4d": 0.7, "Ir 5d": 0.19, "Ga 4s": 0.01, "Ga 4p": 0.27}}, "structure": {"cell": {"a": 18.785, "b": 4.933, "c": 6.58, "beta": 104.09}, "sites": [["Y", "4i", 0.0878, 0, 0.4473], ["Y", "4i", 0.1539, 0, 0.9844], ["Y", "4i", 0.2882, 0, 0.6714], ["Y", "4i", 0.4728, 0, 0.2082], ["Ir", "2a", 0, 0, 0], ["Ga", "4i", 0.3158, 0, 0.2465]], "relaxed_in": "r²SCAN", "starting_structure": "a calculated one from the Alexandria database"}, "ground_state": {"method": "r²SCAN", "program": "our DFT code", "energy_above_hull_meV_per_atom": 73, "magnetic_order": "none"}, "notes_on_the_results": {"notes": ["Within 1.5 eV of the Fermi level the density of states, per eV and atom and averaged over about 0.1 eV, is highest (1.30) at +1.05 eV. Within 1.5 eV of the Fermi level it is lowest (0.63) at +0.05 eV."]}, "run_times": {"this_property": ["Our DFT code, r²SCAN single point with density of states (11 atoms, 384 k-points, 2,156-point k-mesh for the density of states): 78 s on 16 vCPUs (AMD EPYC)."]}}